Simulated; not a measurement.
{"formula": "Ba2Pd3ZnGa4", "space_group": "P-4m2", "property": "relaxed structure and formation energy", "method": {"name": "r²SCAN", "program": "dft", "known_error": "On alloys and other crystals with few anions or none in our tests, it missed measured formation enthalpies by 0.05 eV per atom and volumes by 1.5% on average. Its competing phases and elements may have used any of our builds. Put on one zero, their energies agreed within 0.13 meV per atom in nine of ten, but about one magnetic run in fifty ended in another state."}, "notes": ["A learned potential took the relaxation's first steps, and DFT finished it. No distortion of lower symmetry was looked for, except any that an order of spins or orbitals brings, so the crystal may be unstable against one.", "The hull is built from a list of measured and predicted phases of these elements, in the same method. Most of those were relaxed by a learned potential and then loosely by DFT, which in a few left the potential's cell as it was.", "In our tests the cohesive energies of 22 transition metals missed by 0.4 eV per atom on average, and a compound carries its elements' errors in proportion.", "The states at the Fermi level are averaged over about 0.1 eV.", "A label such as Pd1 counts that element's sites, in the structure's order.", "Our list of phases has no other structure of this formula, so none was compared."], "structure": {"cell": {"a": 4.515, "c": 10.532}, "sites": [["Ba", "2g", 0, 0.5, 0.2481], ["Pd", "1a", 0, 0, 0], ["Pd", "2g", 0, 0.5, 0.6223], ["Zn", "1b", 0.5, 0.5, 0], ["Ga", "1c", 0.5, 0.5, 0.5], ["Ga", "1d", 0, 0, 0.5], ["Ga", "2g", 0, 0.5, 0.8792]], "relaxed_in": "r²SCAN", "before_relaxation": {"source": "a calculated one from the Alexandria database", "space_group": "P-4m2", "cell": {"a": 4.534, "c": 10.712}, "sites": [["Ba", "2g", 0, 0.5, 0.2489], ["Pd", "1a", 0, 0, 0], ["Pd", "2g", 0, 0.5, 0.6235], ["Zn", "1b", 0.5, 0.5, 0], ["Ga", "1c", 0.5, 0.5, 0.5], ["Ga", "1d", 0, 0, 0.5], ["Ga", "2g", 0, 0.5, 0.8777]]}}, "values": {"formation_energy_eV_per_atom": -0.605, "energy_above_hull_meV_per_atom": 56, "cohesive_energy_eV_per_atom": 3.53, "band_gap_eV": 0.0, "states_at_fermi_level_per_eV_per_atom": 0.53, "unenhanced_sommerfeld_coefficient_mJ_per_K2_per_mol_of_atoms": 1.25, "density_g_per_cm3": 7.26, "volume_Å3_per_atom": 21.47, "magnetic_order": "none", "dimensions_of_bonding": 3, "is_polar": false, "nearest_neighbours_Å": {"Pd–Ga": 2.59, "Zn–Ga": 2.59, "Ba–Pd": 3.45}, "neighbours": {"Ba": "6 Pd (2 at 3.45 and 4 at 3.47 Å), 2 Zn at 3.45 Å and 8 Ga (4 at 3.46 and 4 at 3.48 Å)", "Pd1": "4 Ga at 2.59 Å, 4 Zn at 3.19 Å and 4 Ba at 3.45 Å", "Pd2": "5 Ga (4 at 2.60 and 1 at 2.71 Å) and 4 Ba at 3.47 Å", "Zn": "4 Ga at 2.59 Å, 4 Pd at 3.19 Å and 4 Ba at 3.45 Å", "Ga1 and Ga2": "4 Pd at 2.60 Å, 4 Ga at 3.19 Å and 4 Ba at 3.48 Å", "Ga3": "3 Pd (2 at 2.59 and 1 at 2.71 Å), 2 Zn at 2.59 Å and 4 Ba at 3.46 Å"}, "lowest_mixture_of_other_formulas": [{"formula": "BaPd2Ga2", "space_group": "P2_1/c", "share_of_atoms": 0.5, "formation_energy_eV_per_atom": -0.739, "structure_is_by_analogy": true}, {"formula": "BaGa2", "space_group": "P6/mmm", "share_of_atoms": 0.3, "formation_energy_eV_per_atom": -0.577, "structure_is_from": "the Materials Project"}, {"formula": "PdZn", "space_group": "P4/mmm", "share_of_atoms": 0.2, "formation_energy_eV_per_atom": -0.596, "structure_is_from": "the Materials Project"}], "energy_above_that_mixture_meV_per_atom": 56}, "notes_on_the_results": {"notes": ["The formation energy is relative to bcc Ba, fcc Pd (ferromagnetic in r²SCAN, unlike the real metal; the moments lower that metal by about 10 meV per Pd atom), hcp Zn and α-Ga.", "No lower state came from starting with parallel spins."]}, "run_times": {"relaxation_and_ground_state": ["The learned potential PET-MAD, first guess at the structure, which DFT may not use (10 atoms): 16 s on 4 vCPUs (AMD EPYC).", "r²SCAN single point, 5 runs (10 atoms): from 13 s (144 k-points, light settings) to 28 s (384 k-points) on 4 vCPUs (AMD EPYC), summing to 2.0 min.", "r²SCAN relaxation, 2 runs (10 atoms, 4 steps): 11 s (192 k-points) and 15 s (384 k-points) on 16 vCPUs (AMD EPYC).", "r²SCAN single point with band energies (10 atoms, 216 k-points, bands at 121 k-points): 20 s on 16 vCPUs (AMD EPYC).", "Together these used 21 vCPU-minutes."]}}